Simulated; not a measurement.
{"formula": "Y2AgF7", "space_group": "R-3m", "property": "Seebeck coefficient against doping and temperature", "of": {"carriers": "electrons"}, "method": {"name": "Boltzmann equation at a constant relaxation time, on HSE06's bands with spin–orbit coupling, as our own script fitted them to its levels and r²SCAN's", "program": "The DFT code and BoltzTraP2 26.3.1", "known_error": "In our only tests with gaps over 1 eV in r²SCAN, on three oxides and TiCoSb, whose gaps reach 2.2 eV, it fell short of all 14 measured coefficients, typically by a third. Our checks add no k-points between the lines that a note describes, so a value can occasionally be off by several times what they show, above all where many bands cross near an edge, as in a supercell."}, "notes": ["Each mass is that of one parabolic band with as many electrons and the same conductivity or Seebeck coefficient.", "While one sign of carrier conducts, the coefficient depends on how the relaxation time changes with energy, and not on its length. The second set of values has scattering in proportion to the density of states, which in doped crystals missed measurements by more, nearly always falling short, and sometimes had the wrong sign.", "The highest power factor is sought among the dopings of 10¹⁷ to 10²¹ per cm³ that give the coefficient the carriers' own sign, and leave the Fermi level within 0.5 eV of the gap.", "Doping only moves the Fermi level in the static crystal's bands, which is crude at 10²¹ per cm³. Phonon drag and polarons are left out, and whether the crystal can be so doped or so heated isn't calculated.", "The remaining notes are on the crystal's structure and ground state.", "r²SCAN puts Cu's and Ag's filled d levels too high, so such a compound's gap is typically 1 to 2 eV too narrow, and can close."], "caution": "Some of these results are doubtful; see the notes after them.", "structure": {"cell": {"a": 3.937, "c": 32.615}, "sites": [["Ag", "3a", 0, 0, 0], ["Y", "6c", 0, 0, 0.4331], ["F", "3b", 0, 0, 0.5], ["F", "6c", 0, 0, 0.0848], ["F", "6c", 0, 0, 0.2194], ["F", "6c", 0, 0, 0.3672]], "relaxed_in": "r²SCAN", "starting_structure": "a calculated one, made by putting other elements into a structure from the Materials Project or the Crystallography Open Database and relaxing it with the learned potential PET-OMat"}, "values": {"net_doping_per_cm3": [1e+18, 1e+19, 1e+20, 1e+21], "seebeck_coefficient_microvolt_per_K": {"300 K": [-479, -285, -117, -19], "600 K": [-568, -371, -182, -37], "900 K": [-613, -415, -221, -55]}, "seebeck_coefficient_with_scattering_by_density_of_states_microvolt_per_K": {"300 K": [-426, -233, -83, -17], "600 K": [-527, -332, -156, -34], "900 K": [-585, -388, -201, -51]}, "seebeck_coefficient_by_axis_microvolt_per_K": {"a": {"300 K": [-485, -291, -123, -19], "600 K": [-575, -378, -187, -38], "900 K": [-619, -421, -226, -56]}, "c": {"300 K": [-445, -248, -64, 6], "600 K": [-505, -307, -111, 10], "900 K": [-539, -341, -143, 10]}}, "conductivity_over_relaxation_time_1e18_per_ohm_m_s": {"300 K": [0.033, 0.33, 3.1, 26], "600 K": [0.031, 0.31, 3.0, 26], "900 K": [0.03, 0.3, 2.9, 26]}, "conductivity_over_relaxation_time_by_axis_1e18_per_ohm_m_s": {"a": {"300 K": [0.043, 0.43, 4.2, 39], "600 K": [0.042, 0.42, 4.2, 39], "900 K": [0.041, 0.41, 4.1, 39]}, "c": {"300 K": [0.014, 0.14, 0.94, 1.1], "600 K": [0.009, 0.087, 0.66, 1.1], "900 K": [0.0062, 0.061, 0.49, 1.1]}}, "fermi_level_above_the_conduction_band_bottom_eV": {"300 K": [-0.08, -0.01, 0.08, 0.43], "600 K": [-0.21, -0.09, 0.05, 0.43], "900 K": [-0.37, -0.19, 0.01, 0.42]}, "conductivity_mass_in_electron_masses": {"300 K": [0.85, 0.85, 0.9, 1.1], "600 K": [0.91, 0.91, 0.94, 1.1], "900 K": [0.95, 0.95, 0.97, 1.1]}, "seebeck_mass_in_electron_masses": {"300 K": [0.9, 0.9, 0.94, 0.62], "600 K": [0.89, 0.89, 0.88, 0.62], "900 K": [0.84, 0.84, 0.83, 0.62]}, "highest_power_factor_over_relaxation_time_1e10_W_per_m_K2_s": {"300 K": 4.3, "600 K": 10, "900 K": 16}, "doping_at_that_power_factor_per_cm3": {"300 K": 8e+19, "600 K": 1e+20, "900 K": 2e+20}, "seebeck_coefficient_at_that_power_factor_microvolt_per_K": {"300 K": -131, "600 K": -156, "900 K": -162}, "gap_of_these_bands_eV": 4.56}, "ground_state": {"method": "r²SCAN", "program": "dft", "energy_above_hull_meV_per_atom": 64, "magnetic_order": "none"}, "notes_on_the_results": {"notes": ["The bands are r²SCAN's, corrected by a fit to HSE06's own levels at 38 k-points. Near the edges the fit misses a point that is left out of it by about 1 meV, on average.", "The bands have a gap of 4.56 eV, against a gap of 2.99 eV in r²SCAN with spin–orbit coupling.", "Within 0.3 eV of their bottom, the conduction bands have minima at Γ (one valley).", "The sums count the calculated bands' states within 1.2 eV of the band edges, with BoltzTraP2's limit on the Fermi function's argument (fd._FD_XMAX) set to 60. For the second set, our script finds the mean squared velocity at each energy in bins of 0.005 meV, on up to eight randomly shifted k-meshes.", "BoltzTraP2 interpolated the bands from 344 k-points that symmetry leaves distinct, and misses further points near the edges by about 1 meV. The crystal's lattice planes lie up to 10.9 Å apart, so each k-point near a band edge was put on a line of 16 across the zone, at right angles to those planes. As a check, the sums were repeated with lines of half as many, and with a Fourier series that is smoother from one line to the next, each time with other random shifts. That changes the given tables of Seebeck coefficients and conductivities by 1% or less, with a coefficient's size taken as at least 86 μV/K and at most 500.", "The values without an axis are for grains of all orientations side by side. It can conduct under 5% as well along c as it does at best, so the coefficient there is of little use."]}, "run_times": {"this_property": ["r²SCAN+SOC single point with band energies, 3 runs (10 atoms, 100 k-points): from 5 s (bands at 8 k-points) to 11 s (bands at 37 k-points) on 16 vCPUs (Intel Xeon), summing to 25 s.", "Gaussian-process model of a hybrid's correction to the bands, 3 runs: 1 s each on 4 vCPUs (AMD EPYC), summing to 3 s.", "HSE06+SOC single point with band energies, 2 runs (10 atoms, 49 k-points, light settings): 1.9 min (bands at 18 k-points) and 2.1 min (bands at 12 k-points) on 16 vCPUs (Intel Xeon).", "r²SCAN+SOC single point with band energies, 2 runs (10 atoms, 100 k-points): 45 s (bands at 148 k-points) and 47 s (bands at 147 k-points) on 16 vCPUs (Intel Xeon).", "BoltzTraP2, band interpolation and Boltzmann transport, 3 runs (10 atoms, 6 bands): from 16 s (176 irreducible k-points) to 20 s (344 irreducible k-points) on 4 vCPUs (AMD EPYC), summing to 56 s.", "BoltzTraP2, band interpolation and search for valleys (10 atoms, 6 bands, 55 irreducible k-points): 3 s on 4 vCPUs (AMD EPYC).", "Together these used 1.7 vCPU-hours."]}}